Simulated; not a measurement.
{"formula": "LaGaTeO6", "space_group": "P-31c", "property": "surface energy and band edges", "of": {"face": "(1 0 -1 2)", "termination": "2 O, with 2 O at 0.15 Å and GaTe at 0.57 Å beneath it as cut"}, "method": {"name": "r²SCAN on a slab, with HSE06 for the band edges that are marked so", "program": "dft", "known_error": "In our tests on ten faces, ionisation energies were on average 0.4 eV off in HSE06 and 0.8 in r²SCAN, and up to 1.1 and 1.7 too low (MgO), and seven faces' affinities 0.3 and 0.4 eV off on average, and up to 0.9 and 1.2; the surface energy is untested."}, "notes": ["The band edges are the crystal's own, and leave out the face's states in the gap.", "The cut breaks 5.6 La–O (2.46 Å), 2.8 Ga–O (1.99 Å) and 2.8 Te–O (1.93 Å) bonds per nm², for the two new faces together.", "The slab is bare and stoichiometric. A learned potential (PET-OMat) chose its cut and starting positions, from which r²SCAN relaxed it, with its middle held. A reconstruction may have been missed.", "The values leave out spin–orbit coupling.", "The remaining notes are on the crystal's structure and ground state.", "The gap in r²SCAN is typically 20 to 30% too narrow, by our tests."], "values": {"surface_energy_J_per_m2": 1.08, "ionisation_energy_eV": 7.63, "electron_affinity_eV": 3.46, "ionisation_energy_hse06_eV": 8.42, "electron_affinity_hse06_eV": 3.14, "gap_at_face_eV": 2.65, "filled_surface_states_above_valence_top_eV": 0.83, "empty_surface_states_below_conduction_bottom_eV": 0.69, "tensile_surface_stress_averaged_over_directions_N_per_m": 1.2, "outer_atoms_move_out_from_slab_middle_A": {"O": -0.03}}, "structure": {"cell": {"a": 5.154, "c": 10.475}, "sites": [["La", "2b", 0, 0, 0], ["Ga", "2c", "1/3", "2/3", 0.25], ["Te", "2d", "2/3", "1/3", 0.25], ["O", "12i", 0.0083, 0.3773, 0.646]], "relaxed_in": "r²SCAN", "starting_structure": "a calculated one from the Alexandria database", "slab": {"atoms": 108, "thickness_A": 20.4, "surface_cell": {"a": 5.15, "b": 13.76, "gamma": 90.0}}}, "ground_state": {"method": "r²SCAN", "program": "dft", "energy_above_hull_meV_per_atom": 0, "magnetic_order": "none"}, "run_times": {"this_property": ["The learned potential PET-OMat, first guess at the structure, which DFT may not use (18 atoms): 10 s on 4 vCPUs (Intel Xeon).", "The learned potential PET-OMat, screening and relaxations of candidate slabs, 3 runs (at most 128 atoms): from 2.3 min (1 face) to 13 min (13 faces) on 16 vCPUs (AMD EPYC), summing to 20 min.", "r²SCAN relaxation in a fixed cell, 2 runs (cell with vacuum): 6 s (72 atoms, 8 k-points, 6 steps) and 6 s (108 atoms, 4 k-points, 7 steps) on one H100 GPU.", "r²SCAN relaxation in a fixed cell, 3 runs (cell with vacuum): from 74 s (90 atoms, 8 k-points, 8 steps) to 2.7 min (108 atoms, 8 k-points, 7 steps) on 16 vCPUs (Intel Xeon), summing to 6.4 min.", "r²SCAN relaxation in a fixed cell (54 atoms, 8 k-points, cell with vacuum, 7 steps): 1.9 min on 4 vCPUs (Intel Xeon Platinum 8488C).", "r²SCAN single point, 7 runs: from 15 s (18 atoms, 64 k-points) to 4.5 min (108 atoms, 4 k-points, cell with vacuum) on 4 vCPUs (Intel Xeon), summing to 8.1 min.", "r²SCAN single point, 9 runs: from 9 s (54 atoms, 6 k-points, cell with vacuum) to 7.5 min (90 atoms, 55 k-points, cell with vacuum) on 16 vCPUs, summing to 14 min.", "r²SCAN single point with band energies, 3 runs (cell with vacuum): from 81 s (90 atoms, 8 k-points, bands at 22 k-points) to 4.3 min (180 atoms, 4 k-points, bands at 14 k-points) on 16 vCPUs (Intel Xeon), summing to 7.8 min.", "r²SCAN single point with band energies (18 atoms, 32 k-points, bands at 1 k-point): 10 s on 4 vCPUs (Intel Xeon).", "HSE06 single point with band energies (18 atoms, 32 k-points, bands at 1 k-point): 23 s on 16 vCPUs (AMD EPYC).", "HSE06 single point, 3 runs (cell with vacuum): from 2.0 min (54 atoms, 6 k-points) to 5.7 min (108 atoms, 4 k-points) on 16 vCPUs (Intel Xeon), summing to 9.8 min.", "Together these used 16 vCPU-hours and 11 s of an H100.", "These runs were for 4 cuts of its faces together."]}}